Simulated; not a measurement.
{"formula": "LaZnAsO", "space_group": "R-3m", "property": "surface energy and band edges", "of": {"face": "(0 0 0 1)", "termination": "Zn, with As at 0.75 Å beneath it as cut"}, "method": {"name": "r²SCAN on a slab, with HSE06 for the band edges that are marked so", "program": "dft", "known_error": "In our tests on ten faces, ionisation energies were on average 0.4 eV off in HSE06 and 0.8 in r²SCAN, and up to 1.1 and 1.7 too low (MgO), and seven faces' affinities 0.3 and 0.4 eV off on average, and up to 0.9 and 1.2; the surface energy is untested."}, "notes": ["The cut breaks 13.7 Zn–As (2.61 Å) bonds per nm², besides 20.6 Zn–Zn (3.01 Å) contacts, for the two new faces together.", "The slab is bare and stoichiometric. A learned potential (PET-OMat) chose its cut and starting positions, from which r²SCAN relaxed it, with its middle held. A reconstruction may have been missed.", "The remaining notes are on the crystal's structure and ground state.", "The gap in r²SCAN is typically 20 to 30% too narrow, by our tests."], "caution": "The crystal's structure or ground state is in some doubt; see the notes after the results.", "values": {"surface_energy_J_per_m2": 0.51, "ionisation_energy_eV": 4.61, "electron_affinity_eV": 3.36, "ionisation_energy_hse06_eV": 4.7, "electron_affinity_hse06_eV": 3.04, "gap_at_face_eV": 1.25, "tensile_surface_stress_averaged_over_directions_N_per_m": 0.1, "outer_atoms_move_out_from_slab_middle_A": {"Zn": -0.27}}, "structure": {"cell": {"a": 4.102, "c": 32.097}, "sites": [["La", "6c", 0, 0, 0.1196], ["Zn", "6c", 0, 0, 0.3044], ["As", "6c", 0, 0, 0.3857], ["O", "6c", 0, 0, 0.1941]], "relaxed_in": "r²SCAN", "starting_structure": "a calculated one from the Alexandria database", "slab": {"atoms": 16, "thickness_A": 21.4, "surface_cell": {"a": 4.1, "b": 4.1, "gamma": 120.0}}}, "ground_state": {"method": "r²SCAN", "program": "dft", "energy_above_hull_meV_per_atom": 27, "magnetic_order": "none"}, "notes_on_the_results": {"notes": ["The remaining notes are on the crystal's structure and ground state.", "The crystal lies 27 meV per atom above another structure of this formula, one from the Materials Project in space group P4/nmm."]}, "run_times": {"this_property": ["The learned potential PET-OMat, first guess at the structure, which DFT may not use (8 atoms): 10 s on 4 vCPUs (AMD EPYC).", "The learned potential PET-OMat, screening and relaxations of candidate slabs, 3 runs (at most 128 atoms): from 46 s (1 face) to 3.4 min (13 faces) on 16 vCPUs (AMD EPYC), summing to 5.7 min.", "r²SCAN relaxation in a fixed cell, 2 runs (16 k-points, cell with vacuum): 13 s (16 atoms, 3 steps) and 18 s (8 atoms, 5 steps) on 4 vCPUs (Intel Xeon).", "r²SCAN relaxation in a fixed cell, 4 runs (cell with vacuum): from 20 s (32 atoms, 8 k-points, 6 steps) to 95 s (40 atoms, 18 k-points, 6 steps) on 16 vCPUs, summing to 3.6 min.", "r²SCAN single point, 9 runs: from 6 s (8 atoms, 9 k-points, cell with vacuum) to 44 s (32 atoms, 10 k-points, cell with vacuum) on 4 vCPUs (Intel Xeon), summing to 2.9 min.", "r²SCAN single point, 3 runs (cell with vacuum): from 13 s (24 atoms, 21 k-points) to 38 s (40 atoms, 21 k-points) on 16 vCPUs, summing to 84 s.", "r²SCAN single point with band energies, 3 runs: from 6 s (8 atoms, 50 k-points, bands at 1 k-point) to 21 s (16 atoms, 25 k-points, bands at 16 k-points, cell with vacuum) on 4 vCPUs (Intel Xeon), summing to 36 s.", "r²SCAN single point with band energies, 2 runs (cell with vacuum): 39 s (48 atoms, 10 k-points, bands at 21 k-points) and 86 s (40 atoms, 21 k-points, bands at 24 k-points) on 16 vCPUs.", "HSE06 single point with band energies (8 atoms, 98 k-points, bands at 2 k-points): 15 s on 16 vCPUs (AMD EPYC).", "HSE06 single point, 3 runs (cell with vacuum): from 14 s (8 atoms, 9 k-points) to 91 s (32 atoms, 6 k-points) on 16 vCPUs, summing to 2.9 min.", "Together these used 4.5 vCPU-hours.", "These runs were for 3 cuts of its faces together."]}}